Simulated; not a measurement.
{"formula": "CaNiRuAs2", "space_group": "I-4m2", "property": "optical response and colour of a metal", "method": {"name": "r²SCAN", "program": "dft", "known_error": "In our tests on 21 metals, its reflectance near 633 nm missed the measured one by 4 percentage points in the median, but by 19 to 28 in copper, TiN and AuAl₂, and in an earlier test by 38 in VN."}, "notes": ["The spectrum is that of independent particles, without local fields or spin–orbit coupling. The free electrons' damping isn't calculated, but taken as 0.1 eV. The transitions between bands are smeared by 0.1 eV, and their lifetimes, which would smooth peaks and dips, are left out.", "A reflectance is a flat surface's at normal incidence, and the colour is that of its mirror reflection in daylight. They and ε are means over polarisations. The film is free-standing and has that mean ε, and the sunlight is AM1.5G. The sphere is far smaller than the wavelength, and a value for a range is a mean over photon energy. The dip is the lowest clear local minimum from 390 to 750 nm, and its place is only rough.", "These are the figures of the magnetic order that is given, and can change much with that order. The plasma energy and colour can be far off if the moments are false.", "The lowest plasmon is taken as the first energy at which ε₁ rises through zero with an ε₂ under 2, or under 5 if that zero is sharp. The strongest peak of energy loss can lie far higher. Over 8 eV ε₁ often grazes zero, so the plasmon can be many eV wide, and another zero could have counted. Its energy hasn't been tested against measurement."], "caution": "The crystal's structure or ground state is in some doubt; see the notes after the results.", "structure": {"cell": {"a": 3.924, "c": 11.61}, "sites": [["Ca", "2a", 0, 0, 0], ["Ni", "2c", 0, 0.5, 0.25], ["Ru", "2d", 0, 0.5, 0.75], ["As", "4e", 0, 0, 0.3675]], "relaxed_in": "r²SCAN", "starting_structure": "a calculated one from the Alexandria database"}, "values": {"unscreened_plasma_energy_of_free_electrons_eV": 3.54, "least_unscreened_plasma_energy_over_polarisations_eV": 3.14, "polarisation_of_plasmon_and_onset": "across c", "lowest_plasmon_eV": 17.94, "interband_onset_eV": null, "reflectance_percent": {"450 nm": 41, "550 nm": 48, "633 nm": 51, "650 nm": 51}, "permittivity_at_633_nm": {"ε1": -0.18, "ε2": 15}, "dip_in_reflectance": {"wavelength_nm": 410, "reflectance_percent": 34}, "interband_ε2": {"0.5 eV": 72, "0.75 eV": 40, "1 eV": 22, "1.25 eV": 20, "1.5 eV": 17, "2 eV": 15, "3 eV": 7.7, "5 eV": 8.0}, "plasmonic_quality_−ε1/ε2_at_633_nm": 0.01, "colour_CIELAB": {"L*": 75, "a*": -1, "b*": 8, "C*": 8}, "sunlight_absorbed_by_an_opaque_piece_percent": 46, "daylight_through_a_10_nm_film_percent": 32, "width_of_hyperbolic_range_eV": 0.0, "absorption_of_a_small_sphere_in_water_um2_per_um3": {"400 to 700 nm": 22, "700 to 1350 nm": 7.3}, "mean_interband_ε2_from_800_to_2500_nm": 31}, "ground_state": {"method": "r²SCAN", "program": "dft", "energy_above_hull_meV_per_atom": 70, "magnetic_order": "ferromagnetic", "kind_of_order_is_decided_in_this_method": false}, "notes_on_the_results": {"notes": ["The free electrons' plasma energy is 3.54 eV (3.7 across c and 3.1 along c). The plasmon is given for light polarised across c, where the crystal conducts best. That polarisation's ε₁ first rises through zero at 1.30 eV, but with an ε₂ of 20 that is too damped to count as a plasmon. The lowest zero that is sharp, or has little loss, is the plasmon at 17.94 eV.", "Up to 8 eV, the mean ε₂ of the transitions between bands has a local peak of 9.5 at 4.5 eV. For light polarised across c, the ε₂ of the transitions between bands is already over 1 at 0.3 eV, the lowest energy that is looked at, so no onset is given. A clear window, in which it stays under 1 just above the plasmon, is looked for only where the plasmon lies under 5 eV.", "At 633 nm, by axis, ε is 1.5 + 18i across c and −3.5 + 9.2i along c.", "The absorption of a small sphere of it in water has no strong, clear peak between 0.5 and 5 eV, but rises to 59 μm² per μm³ by 5 eV. The sphere's plasmon needs ε₁ near −3.5 and a small ε₂.", "From 5.24 eV to 7.64 eV, ε₁ is negative for one polarisation and positive for another, and that is the widest of several such stretches. But to count as hyperbolic it has to be larger in size than ε₂ in both, and no such range is 0.05 eV wide. Within that stretch it comes nearest at 7.12 eV, where ε is 2.6 + 5.3i across c and −1.9 + 3.8i along c.", "The remaining notes are on the crystal's structure and ground state.", "The magnetic order is undecided, since the lowest states are too close to rank with confidence. DFT often gives a metal weak moments that the real one lacks, so this one's may not be real."]}, "run_times": {"this_property": ["r²SCAN single point with independent-particle optics (5 atoms, 972 k-points, 486-point k-mesh for the optics, 81 bands, k·p interpolation between the k-points, spin-polarised): 2.5 min on 4 vCPUs (Intel Xeon)."]}}